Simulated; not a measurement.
{"formula": "Ba4Ru3O10", "space_group": "Cmce", "property": "Raman spectrum", "method": {"name": "harmonic modes at Γ, from force constants by displacements in r²SCAN", "program": "The DFT code, with our own scripts for the modes and their symmetries", "known_error": "In our tests on 11 magnets with a gap, ten of them with a U, half of 62 measured Raman lines were met within 1.2%, and nine in ten within 3.8%."}, "notes": ["Only a few kinds of bond are examined in naming a mode's motion, so it may also stretch others.", "Scattering by magnons is left out.", "The remaining notes are on the crystal's structure and ground state.", "r²SCAN can choose the wrong magnetic order, or give one to a crystal that really has none."], "caution": "The crystal's structure or ground state is in some doubt; see the notes after the results.", "structure": {"cell": {"a": 5.78, "b": 13.27, "c": 13.106}, "sites": [["Ba", "8f", 0, 0.0352, 0.3619], ["Ba", "8f", 0, 0.2385, 0.1112], ["Ru", "4a", 0, 0, 0], ["Ru", "8f", 0, 0.124, 0.8509], ["O", "8e", 0.25, 0.3777, 0.25], ["O", "8f", 0, 0.0338, 0.1533], ["O", "8f", 0, 0.2319, 0.3535], ["O", "16g", 0.2295, 0.1115, 0.9638]], "relaxed_in": "r²SCAN", "starting_structure": "a calculated one from the Materials Project"}, "values": {"lines_allowed_by_symmetry": 48, "strongest_line_cm-1": null, "strongest_line_percent_of_area": null, "strongest_line_efficiency_1e-9_per_cm_per_sr": null, "total_efficiency_1e-9_per_cm_per_sr": null, "lines": [{"frequency_cm-1": 53, "symmetry": "B1g", "kinetic_energy_and_motion": "Ba 48%, Ru 27%, O 25%"}, {"frequency_cm-1": 62, "symmetry": "Ag", "kinetic_energy_and_motion": "Ba 79%"}, {"frequency_cm-1": 70, "symmetry": "Ag", "kinetic_energy_and_motion": "Ba 87%"}, {"frequency_cm-1": 74, "symmetry": "B3g", "kinetic_energy_and_motion": "Ba 99%"}, {"frequency_cm-1": 86, "symmetry": "B3g", "kinetic_energy_and_motion": "Ba 95%"}, {"frequency_cm-1": 88, "symmetry": "B2g", "kinetic_energy_and_motion": "Ba 94%"}, {"frequency_cm-1": 99, "symmetry": "B1g", "kinetic_energy_and_motion": "Ba 55%, O 34%"}, {"frequency_cm-1": 102, "symmetry": "B3g", "kinetic_energy_and_motion": "Ba 89%"}, {"frequency_cm-1": 108, "symmetry": "Ag", "kinetic_energy_and_motion": "Ba 97%"}, {"frequency_cm-1": 109, "symmetry": "B1g", "kinetic_energy_and_motion": "Ba 86%"}, {"frequency_cm-1": 109, "symmetry": "B2g", "kinetic_energy_and_motion": "Ba 82%, O 17%"}, {"frequency_cm-1": 120, "symmetry": "B3g", "kinetic_energy_and_motion": "Ba 99%"}, {"frequency_cm-1": 124, "symmetry": "Ag", "kinetic_energy_and_motion": "Ba 60%, O 30%"}, {"frequency_cm-1": 140, "symmetry": "B2g", "kinetic_energy_and_motion": "O 80%, Ba 17%"}, {"frequency_cm-1": 141, "symmetry": "Ag", "kinetic_energy_and_motion": "Ba 64%, O 25%"}, {"frequency_cm-1": 143, "symmetry": "B1g", "kinetic_energy_and_motion": "O 78%"}, {"frequency_cm-1": 150, "symmetry": "B3g", "kinetic_energy_and_motion": "Ru 56%, O 34%"}, {"frequency_cm-1": 186, "symmetry": "Ag", "kinetic_energy_and_motion": "O 59%, Ru 33%"}, {"frequency_cm-1": 189, "symmetry": "B3g", "kinetic_energy_and_motion": "O 56%, Ru 38%"}, {"frequency_cm-1": 192, "symmetry": "B2g", "kinetic_energy_and_motion": "O 64%, Ru 30%"}, {"frequency_cm-1": 222, "symmetry": "B1g", "kinetic_energy_and_motion": "O 99%"}, {"frequency_cm-1": 240, "symmetry": "Ag", "kinetic_energy_and_motion": "Ru 51%, O 47%"}, {"frequency_cm-1": 240, "symmetry": "B3g", "kinetic_energy_and_motion": "O 63%, Ru 36%"}, {"frequency_cm-1": 240, "symmetry": "B2g", "kinetic_energy_and_motion": "O 100%"}, {"frequency_cm-1": 255, "symmetry": "B1g", "kinetic_energy_and_motion": "O 90%"}, {"frequency_cm-1": 292, "symmetry": "B2g", "kinetic_energy_and_motion": "O 54%, Ru 46%"}, {"frequency_cm-1": 297, "symmetry": "B1g", "kinetic_energy_and_motion": "O 76%, Ru 23%"}, {"frequency_cm-1": 324, "symmetry": "B3g", "kinetic_energy_and_motion": "O 90%"}, {"frequency_cm-1": 329, "symmetry": "B2g", "kinetic_energy_and_motion": "O 99%"}, {"frequency_cm-1": 344, "symmetry": "Ag", "kinetic_energy_and_motion": "O 74%, Ru 25%"}, {"frequency_cm-1": 352, "symmetry": "B3g", "kinetic_energy_and_motion": "O 88%"}, {"frequency_cm-1": 353, "symmetry": "Ag", "kinetic_energy_and_motion": "O 81%, Ru 19%"}, {"frequency_cm-1": 405, "symmetry": "B3g", "kinetic_energy_and_motion": "O 91%; stretches Ru–O"}, {"frequency_cm-1": 413, "symmetry": "Ag", "kinetic_energy_and_motion": "O 93%; stretches Ru–O"}, {"frequency_cm-1": 440, "symmetry": "B1g", "kinetic_energy_and_motion": "O 92%; stretches Ru–O"}, {"frequency_cm-1": 454, "symmetry": "B3g", "kinetic_energy_and_motion": "O 92%; stretches Ru–O"}, {"frequency_cm-1": 454, "symmetry": "B2g", "kinetic_energy_and_motion": "O 93%; stretches Ru–O"}, {"frequency_cm-1": 454, "symmetry": "Ag", "kinetic_energy_and_motion": "O 89%; stretches Ru–O"}, {"frequency_cm-1": 490, "symmetry": "B3g", "kinetic_energy_and_motion": "O 99%; stretches Ru–O"}, {"frequency_cm-1": 504, "symmetry": "B1g", "kinetic_energy_and_motion": "O 95%; stretches Ru–O"}, {"frequency_cm-1": 506, "symmetry": "Ag", "kinetic_energy_and_motion": "O 95%; stretches Ru–O"}, {"frequency_cm-1": 514, "symmetry": "B2g", "kinetic_energy_and_motion": "O 91%; stretches Ru–O"}, {"frequency_cm-1": 550, "symmetry": "B3g", "kinetic_energy_and_motion": "O 92%; stretches Ru–O"}, {"frequency_cm-1": 555, "symmetry": "Ag", "kinetic_energy_and_motion": "O 91%; stretches Ru–O"}, {"frequency_cm-1": 607, "symmetry": "B3g", "kinetic_energy_and_motion": "O 90%; stretches Ru–O"}, {"frequency_cm-1": 641, "symmetry": "Ag", "kinetic_energy_and_motion": "O 95%; stretches Ru–O"}, {"frequency_cm-1": 649, "symmetry": "B1g", "kinetic_energy_and_motion": "O 98%; stretches Ru–O"}, {"frequency_cm-1": 705, "symmetry": "B3g", "kinetic_energy_and_motion": "O 97%; stretches Ru–O"}], "optical_modes_by_where_symmetry_allows_them": {"Raman": "14Ag + 10B1g + 9B2g + 15B3g", "infrared": "16B1u + 15B2u + 10B3u", "neither Raman nor infrared": "10Au"}}, "ground_state": {"method": "r²SCAN", "program": "dft", "energy_above_hull_meV_per_atom": 0, "magnetic_order": "antiferromagnetic"}, "notes_on_the_results": {"notes": ["The lines' areas aren't calculated. The DFT code gives a magnet's only in a GGA, and in PBEsol without a U this one has no gap, or almost none.", "A separate calculation of its harmonic spectrum, by frozen waves, found no imaginary mode at its own wavevectors.", "The remaining notes are on the crystal's structure and ground state.", "Without a U, the gap in r²SCAN of a compound with moments on an open d shell can be several times too narrow.", "The ground state leaves out spin–orbit coupling, which is strong on Ru, and can change or remove the moments, and with them the order and any gap."]}, "run_times": {"this_property": ["r²SCAN finite-difference Γ-point phonons with their ground state, 2 runs (34 atoms, spin-polarised): 2.3 h (80 k-points) and 8.9 h (320 k-points) on 16 vCPUs (AMD EPYC).", "PBEsol single point (34 atoms, 24 k-points, spin-polarised): 49 s on 4 vCPUs (AMD EPYC).", "Together these used 179 vCPU-hours."]}}